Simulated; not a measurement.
{"formula": "Cu2Au3Al", "space_group": "Cmmm", "property": "optical response and colour of a metal", "method": {"name": "r²SCAN", "program": "dft", "known_error": "In our tests on 21 metals, its reflectance near 633 nm missed the measured one by 4 percentage points in the median, but by 19 to 28 in copper, TiN and AuAl₂, and in an earlier test by 38 in VN."}, "notes": ["The spectrum is that of independent particles, without local fields or spin–orbit coupling. The free electrons' damping isn't calculated, but taken as 0.1 eV. The transitions between bands are smeared by 0.1 eV, and their lifetimes, which would smooth peaks and dips, are left out.", "A reflectance is a flat surface's at normal incidence, and the colour is that of its mirror reflection in daylight. They and ε are means over polarisations. The film is free-standing and has that mean ε, and the sunlight is AM1.5G. The sphere is far smaller than the wavelength, and a value for a range is a mean over photon energy. The dip is the lowest clear local minimum from 390 to 750 nm, and its place is only rough.", "r²SCAN puts the filled d bands of Cu and Au too high, so any transitions from them begin too low, in a true metal by some tenths of an eV.", "The lowest plasmon is taken as the first energy at which ε₁ rises through zero with an ε₂ under 2, or under 5 if that zero is sharp."], "structure": {"cell": {"a": 4.402, "b": 13.225, "c": 6.149}, "sites": [["Cu", "2a", 0, 0, 0], ["Cu", "2d", 0, 0, 0.5], ["Cu", "4i", 0, 0.3337, 0], ["Au", "4l", 0, 0.5, 0.2465], ["Au", "8n", 0, 0.1684, 0.2518], ["Al", "4j", 0, 0.3388, 0.5]], "relaxed_in": "r²SCAN", "starting_structure": "a calculated one from the Alexandria database"}, "values": {"unscreened_plasma_energy_of_free_electrons_eV": 7.67, "least_unscreened_plasma_energy_over_polarisations_eV": 7.47, "polarisation_of_plasmon_and_onset": "none, as they are those of the mean ε", "lowest_plasmon_eV": null, "interband_onset_eV": null, "reflectance_percent": {"450 nm": 50, "550 nm": 64, "633 nm": 82, "650 nm": 84}, "permittivity_at_633_nm": {"ε1": -13, "ε2": 5.4}, "dip_in_reflectance": {"wavelength_nm": 460, "reflectance_percent": 50}, "interband_ε2": {"0.5 eV": 113, "0.75 eV": 41, "1 eV": 17, "1.25 eV": 8.7, "1.5 eV": 5.4, "2 eV": 4.9, "3 eV": 9.9, "5 eV": 4.8}, "plasmonic_quality_−ε1/ε2_at_633_nm": 2.4, "colour_CIELAB": {"L*": 85, "a*": 8, "b*": 14, "C*": 16}, "sunlight_absorbed_by_an_opaque_piece_percent": 20, "daylight_through_a_10_nm_film_percent": 45, "width_of_hyperbolic_range_eV": 0.0, "absorption_of_a_small_sphere_in_water_um2_per_um3": {"400 to 700 nm": 25, "700 to 1350 nm": 1.2}, "mean_interband_ε2_from_800_to_2500_nm": 29}, "ground_state": {"method": "r²SCAN", "program": "dft", "energy_above_hull_meV_per_atom": 6, "magnetic_order": "none"}, "notes_on_the_results": {"notes": ["The free electrons' plasma energy is 7.67 eV (7.8 along a, 7.5 along b and 7.8 along c). The mean ε₁ first rises through zero at 7.26 eV, but with an ε₂ of 3.8 that is too damped to count as a plasmon. With such a loss a zero counts only if its width is under a fifth of its energy, and this one's width is more than that energy. The mean ε has no plasmon up to 22 eV.", "Up to 8 eV, the mean ε₂ of the transitions between bands has a local peak of 10 at 2.9 eV. It is already over 1 at 0.3 eV, the lowest energy that is looked at, so no onset is given.", "At 633 nm, depending on the polarisation, it reflects 79% along a, 81% along b and 85% along c, a contrast of 6 points.", "The absorption of a small sphere of it in water has no strong, clear peak between 0.5 and 5 eV, but rises to 83 μm² per μm³ by 5 eV. The sphere's plasmon needs ε₁ near −3.5 and a small ε₂.", "From 6.12 eV to 7.31 eV, ε₁ is negative for one polarisation and positive for another. But to count as hyperbolic it has to be larger in size than ε₂ in both, and no such range is 0.05 eV wide. Within that stretch it comes nearest at 6.64 eV, where ε is −0.08 + 4.3i along a, −0.13 + 4.3i along b and 0.11 + 4.3i along c."]}, "run_times": {"this_property": ["r²SCAN single point with independent-particle optics (12 atoms, 320 k-points, 80-point k-mesh for the optics, 156 bands, k·p interpolation between the k-points): 1.8 min on 4 vCPUs (AMD EPYC)."]}}